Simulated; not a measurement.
{"formula": "LaZr4S8", "space_group": "R-3m", "property": "plasma frequency and Fermi velocity", "method": {"name": "r²SCAN", "program": "The DFT code and BoltzTraP2 26.3.1", "known_error": "In our tests on 28 metals, its plasma frequencies missed the measured ones by 13% in the median and were mostly too high, most of all in the magnets Fe and FeSn, at 1.7 and 2.6 times the measured."}, "notes": ["BoltzTraP2 interpolated the bands from 580 irreducible k-points. The sums over the Fermi surface are at 300 K, without spin–orbit coupling. The plasma frequency is Drude's, unscreened. All electrons are taken to have one mean free path λ, which isn't calculated. Correlations that make electrons heavier are left out."], "structure": {"cell": {"a": 7.303, "c": 20.503}, "sites": [["La", "3a", 0, 0, 0], ["Zr", "3b", 0, 0, 0.5], ["Zr", "9d", 0.5, 0, 0.5], ["S", "6c", 0, 0, 0.238], ["S", "18h", 0.1642, 0.8358, 0.5745]], "relaxed_in": "r²SCAN", "starting_structure": "a calculated one from the Alexandria database"}, "values": {"plasma_frequency_eV": 3.09, "rms_fermi_velocity_1e5_m_per_s": 5.52, "resistivity_times_mean_free_path_1e-16_ohm_m2": 28.6, "lowest_plasma_frequency_eV": 1.14, "highest_plasma_frequency_eV": 3.7, "resistivity_times_mean_free_path_along_best_axis_1e-16_ohm_m2": 20.0, "resistivity_times_mean_free_path_along_worst_axis_1e-16_ohm_m2": 217}, "ground_state": {"method": "r²SCAN", "program": "dft", "energy_above_hull_meV_per_atom": 21, "magnetic_order": "none"}, "notes_on_the_results": {"notes": ["The plasma frequency is 3.70 eV in the ab plane and 1.14 along c, with a root mean square of 3.09. On their own k-mesh, these sums have 0.29 states per eV and atom at the Fermi level.", "The resistivity times λ is 20.0 × 10⁻¹⁶ Ω m² in the ab plane and 217 along c, with a harmonic mean of 28.6."]}, "run_times": {"this_property": ["r²SCAN single point with band energies, 7 runs (13 atoms, 196 k-points): from 8 s (bands at 32 k-points) to 32 s (bands at 580 k-points) on 16 vCPUs (AMD EPYC), summing to 2.3 min.", "BoltzTraP2, band interpolation and Boltzmann transport, 4 runs (13 atoms, 5 bands): from 3 s (32 irreducible k-points) to 5 s (580 irreducible k-points) on 4 vCPUs (AMD EPYC), summing to 14 s.", "Together these used 38 vCPU-minutes."]}}